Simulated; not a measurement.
{"formula": "SbF5", "space_group": "C2/c", "property": "Mössbauer parameters", "of": {"nucleus": "121Sb"}, "method": {"name": "r²SCAN+rVV10", "program": "dft", "known_error": "In our tests its isomer shifts missed 16 measured ones by 0.5 mm/s on average, and its quadrupole couplings missed 83 measured ones of various elements, three of them Sb's, by 10% in the median."}, "notes": ["The parameters are for atoms at rest. Velocities are for the γ ray of 37.13 keV. The coupling is eQVzz, for the ground level's tabulated quadrupole moment Q of −543 mb (Stone, IAEA, INDC(NDS)-0833, 2021).", "The isomer shift is against InSb, from the density at the nucleus by a straight line that is fitted to the measured shifts of 16 sites. In our tests that line put InSb itself at +0.47 mm/s, and not at zero. How well it ranks similar crystals hasn't been tested.", "Spin–orbit coupling is left out, which can move the gradients at and beside Sb. In our tests it moved some heavy elements' by next to nothing, and Bi's in Bi₂Se₃ by over half.", "The remaining notes are on the crystal's structure and ground state.", "The gap of a halide in r²SCAN+rVV10 is typically 25 to 35% too narrow, by our tests."], "caution": "The crystal's structure or ground state is in some doubt; see the notes after the results.", "values": {"sites": {"Sb": {"isomer_shift_mm_per_s": 9.06, "quadrupole_coupling_mm_per_s": -14.61, "Vzz_1e21_V_per_m2": 33.3, "asymmetry": 0.01, "Vzz_axis": "towards a neighbouring F"}}}, "structure": {"cell": {"a": 9.496, "b": 4.89, "c": 7.557, "beta": 113.87}, "sites": [["Sb", "4a", 0, 0, 0], ["F", "4e", 0, 0.1543, 0.25], ["F", "8f", 0.0925, 0.314, 0.959], ["F", "8f", 0.1924, 0.1523, 0.6382]], "relaxed_in": "r²SCAN+rVV10", "starting_structure": "a calculated one from the Materials Project"}, "ground_state": {"method": "r²SCAN+rVV10", "program": "dft", "energy_above_hull_meV_per_atom": 0, "magnetic_order": "none"}, "notes_on_the_results": {"notes": ["By Löwdin's projections, Sb's valence shell holds 0.90 s and 1.44 p electrons, of which the p orbital along the axis of Vzz holds 0.48 electrons, and the two across it 0.48 each on average. These counts move charge from anions to cations, so they compare only between sites with like neighbours, and to about 0.03 electron. In our tests an imbalance of under 0.2 electron followed the gradient poorly. In a few test crystals an s electron was worth about −19 mm/s of shift, and a p electron +1.", "The remaining notes are on the crystal's structure and ground state.", "The crystal's relaxation moved far from the starting structure."]}, "run_times": {"this_property": ["r²SCAN+rVV10 single point with electric field gradients (12 atoms, 240 k-points): 8 s on 16 vCPUs (AMD EPYC).", "r²SCAN+rVV10 single point (12 atoms, 240 k-points): 8 s on 16 vCPUs (AMD EPYC).", "Together these used 4.3 vCPU-minutes."]}}